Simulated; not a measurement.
{"formula": "SrCuAs", "space_group": "I4_1md", "property": "refractive index and optical absorption", "method": {"name": "r²SCAN by independent particles, moved to HSE06's gap, without excitons, local fields, phonons or spin–orbit coupling", "program": "dft", "known_error": "In our tests on 54 crystals with direct gaps over 1.2 eV, it missed the refractive index measured below the gap by 3% on average, while Abbe numbers were about a quarter too high, and absorption near the edge was often only half the measured."}, "notes": ["The onsets share the error of HSE06's gap. In our tests on 80 compounds of Cu or Ag, HSE06 missed the measured gap by 0.35 eV on average, and was usually too narrow."], "caution": "Some of these results are doubtful; see the notes after them.", "structure": {"cell": {"a": 4.278, "c": 14.64}, "sites": [["Sr", "4a", 0, 0, 0], ["Cu", "4a", 0, 0, 0.4156], ["As", "4a", 0, 0, 0.5833]], "relaxed_in": "r²SCAN", "starting_structure": "a calculated one from the Alexandria database"}, "values": {"refractive_index_at_long_wavelengths": 3.37, "electronic_permittivity": 11.3, "refractive_index_at_589_nm": 4.52, "refractive_index_at_589_nm_by_polarisation": {"across c": 3.95, "along c": 5.49}, "birefringence_at_long_wavelengths": 0.412, "birefringence_at_589_nm": 1.54, "abbe_number": null, "onset_of_direct_absorption_at_1_per_μm_eV": 0.89, "onset_above_band_gap_eV": 0.28, "onset_of_direct_absorption_at_10_per_μm_eV": 1.92, "direct_absorption_at_589_nm_per_μm": 20, "efficiency_of_an_ideal_solar_cell_0.5_μm_thick_by_direct_absorption_percent": 15.0}, "ground_state": {"method": "r²SCAN", "program": "dft", "energy_above_hull_meV_per_atom": 53, "magnetic_order": "none"}, "notes_on_the_results": {"notes": ["Every transition is moved up by 0.46 eV, which makes the least direct gap 0.81 eV, as in HSE06. The band gap in HSE06 is 0.62 eV, and without phonons nothing is absorbed between the two.", "The transition across r²SCAN's least direct gap, at Γ, is allowed: its Kane energy 2|p|²/m is 1.57 eV, as a mean over polarisations (0.00 across c and 4.7 along c).", "Some polarisation reaches 1 per μm at 0.82 eV, and at 1.36 eV all of them do, a spread of 0.54 eV. By axis, it is first reached at 1.36 eV across c and 0.82 eV along c.", "Up to 8 eV, the mean ε₂, smoothed by 0.1 eV, has peaks of 17 at 2.5 eV and 14 at 3.1 eV.", "Light of 589 nm lies above the direct gap, so the index there is the real part of a complex one, which we haven't tested and which can change fast with the wavelength. The mean index doesn't rise from 656 nm to 486, where it is 4.26 and 3.88, so it has no Abbe number.", "Sunlight (AM1.5G) offers 61.7 mA/cm² above the band gap of 0.62 eV, of which a film 500 nm thick on a mirror, with no reflection at its front, absorbs 47.9 by direct transitions. With only the radiative loss of a perfect absorber with that gap, a film's efficiency would be 15.0%. That is as uncertain as the absorption near the edge.", "The shift exceeds the gap that it corrects, so the strength of the absorption near the edge is uncertain.", "The remaining notes are on the crystal's structure and ground state.", "The crystal lies 53 meV per atom above another structure of this formula, one from the Materials Project in space group P6_3/mmc.", "In r²SCAN, a gap as narrow as this crystal's is often half the real one, or less."]}, "run_times": {"this_property": ["HSE06 single point with band energies, 2 runs (6 atoms, 147 k-points): 28 s (bands at 3 k-points) and 31 s (bands at 6 k-points) on 16 vCPUs (Intel Xeon).", "r²SCAN single point with independent-particle optics (6 atoms, 243 k-points, 80 bands, k·p interpolation between the k-points): 50 s on 4 vCPUs (Intel Xeon).", "r²SCAN single point with independent-particle optics (6 atoms, 243 k-points, 1 k-point for the optics, 19 empty bands): 12 s on 4 vCPUs (Intel Xeon).", "Together these used 20 vCPU-minutes."]}}